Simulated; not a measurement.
{"formula": "CaY2Te4", "space_group": "Cmcm", "property": "effective masses", "method": {"name": "r²SCAN+rVV10 without spin–orbit coupling or phonons, as the bare bands' conductivity masses, averaged over each edge's carriers at 300 K", "program": "The DFT code and BoltzTraP2 26.3.1", "known_error": "In our tests against HSE06 with spin–orbit coupling, r²SCAN's mean masses were 8% off for the electrons of 12 semiconductors and 13% off for the holes of nine, which were mostly too light."}, "notes": ["A carrier's mass is the harmonic mean over directions.", "The distance to the next band is the least at one k-point, among the states within 0.1 eV of the edge.", "Spin–orbit coupling on its heavy atoms can change the masses markedly.", "Coordinates of k are in the reciprocal axes of the conventional cell.", "The remaining notes are on the crystal's structure and ground state.", "Without spin–orbit coupling, a narrow gap in r²SCAN+rVV10 of a compound of Sb, Te, Hg or Tl can be too wide as well as too narrow.", "With spin–orbit coupling a gap in r²SCAN+rVV10 is usually too narrow, so it needn't be nearer the real one than the gap without."], "caution": "The crystal's structure or ground state is in some doubt; see the notes after the results.", "structure": {"cell": {"a": 4.323, "b": 14.258, "c": 15.008}, "sites": [["Ca", "4c", 0, 0.1148, 0.25], ["Y", "8f", 0, 0.3653, 0.0699], ["Te", "4a", 0, 0, 0], ["Te", "4c", 0, 0.4572, 0.25], ["Te", "8f", 0, 0.276, 0.6194]], "relaxed_in": "r²SCAN+rVV10", "starting_structure": "a calculated one from the Alexandria database"}, "values": {"electron_mass_mₑ": 0.49, "electron_masses_by_direction_mₑ": {"along a": 0.24, "along b": 0.87, "along c": 1.4}, "electron_density_of_states_mass_mₑ": 0.66, "effective_density_of_conduction_states_at_300_K_per_cm3": 1.4e+19, "conduction_bottom_at": "zone-boundary point k = (0, 1, 0)", "distance_to_the_next_conduction_band_eV": 0.03, "hole_mass_mₑ": 0.53, "hole_masses_by_direction_mₑ": {"along c": 0.26, "along b": 0.79, "along a": 1.8}, "hole_density_of_states_mass_mₑ": 0.67, "effective_density_of_valence_states_at_300_K_per_cm3": 1.4e+19, "valence_top_at": "Γ", "distance_to_the_next_valence_band_eV": 0.13}, "ground_state": {"method": "r²SCAN+rVV10", "program": "dft", "energy_above_hull_meV_per_atom": 37, "magnetic_order": "none"}, "notes_on_the_results": {"notes": ["The remaining notes are on the crystal's structure and ground state.", "Another structure of this formula, one from the Materials Project in space group P2/m, lies 24 meV per atom below the crystal."]}, "run_times": {"this_property": ["r²SCAN+rVV10 single point with band energies, 6 runs (14 atoms, 54 k-points): from 9 s (bands at 40 k-points) to 64 s (bands at 253 k-points) on 16 vCPUs, summing to 2.6 min.", "BoltzTraP2, band interpolation and Boltzmann transport (14 atoms, 6 bands, 487 irreducible k-points): 20 s on 4 vCPUs (AMD EPYC).", "Together these used 43 vCPU-minutes."]}}